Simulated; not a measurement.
{"step": "CH3CH2CH2C* → CH3CH2CHC* + H*", "face": "Ru(10-15)", "about": "Part of a network of reactions for the thermal atomic layer deposition of Ru on itself. The slab was cut from the crystal at rev-vdW-DF2's lattice (a = 2.711, c = 4.276 Å), and is 7.2 Å thick, with its lowest 50% of atoms held. It has narrow (0001) terraces, between steps of both close-packed sorts. In rev-vdW-DF2's tests of this slab with Cl, CO and an adatom, a finer k-mesh than the energies' moved an energy of adsorption by up to 0.01 eV (0.6%), a wider cell (where the site was the same) by 0.01 eV (0.6%), and more held layers by 0.13 eV (7.0%), where the percentages are of those energies' mean size.", "method": "Plane-wave PAW DFT in our DFT code. rev-vdW-DF2 made the structures and vibrations, from starts that learned potentials proposed, and r²SCAN+rVV10, optB88-vdW and RPBE are single points on those structures. optB88-vdW is close kin to rev-vdW-DF2, so their agreement shows little, and RPBE has no dispersion, so it binds large fragments too weakly. A star marks what is adsorbed. Each fragment is alone in its cell on a clean face, where a film that grows is crowded and rough. Energies are electronic, with no zero-point energy unless they say so. The slab is Ru80, with its lowest 40 atoms held, in a cell of 1.35 nm² by 25 Å, with a dipole correction. Its k-mesh is 2×2 shifted for structures and 3×3 for energies, which are extrapolated from a Gaussian smearing of 0.2 eV. Each energy had a search for lower electronic states. rev-vdW-DF2's also tested for a magnet, and the other methods have spin only where it found one. Wavenumbers are with the slab held still, so by the reduced mass the stretch of a bond to one of its atoms is too low, by up to about half where that atom is much the lighter. Reactants and products are each at their lowest found, and apart, from runs that aren't among those timed here. Atoms count as bonded within 1.22 times the sum of their covalent radii plus 0.1 Å, and hollows of different stacking aren't told apart.", "search": "The learned potential PET-MAD began 18 scans and 40 guesses with the bonds half made, and refined the lowest, which it also tried at 24 other places. Another learned potential climbed from 32 copies of the lowest tops. DFT tried 4 of the lowest paths, and a lower one may exist. Moves between sites and conformers are taken to be faster than the step. One calculator jumped between all these structures, which is the likely cause of any warning on its trajectory's energy.", "known_errors": ["Against 15 barriers of small molecules on Ru, Rh, Ir and NiAl, derived from measurements (three are those of functionals that match molecular beams, one of them RPBE), the mean absolute error was 0.41 eV (46% of the mean size) in rev-vdW-DF2, 0.50 (55%) in r²SCAN+rVV10, 0.35 (39%) in optB88-vdW and 0.16 (18%) in RPBE. On average rev-vdW-DF2 put the 7 from the gas 0.56 eV (77%) too low, the 5 splittings on the surface 0.29 eV (31%) too low and the 3 recombinations 0.28 eV (22%) too high. In rev-vdW-DF2, 29 differences between them of over 0.2 eV (0.87 on average) were 58% off, and 86% had the right sign. So rev-vdW-DF2 missed our pass mark (0.2 eV and 25%, with differences under 50% off and 85% right in sign). RPBE met it. Trends between faces are barely tested. No measured case had a halogen, a precursor or a large ligand, or was on Mo or a silicide.", "A random 162 steps were searched again on PET-MAD alone, about three times as hard and from another seed. In rev-vdW-DF2 its top was over 0.1 eV lower (about 14% of a typical barrier) in 24, and that much higher in 11. Only 10 of the lower ones were converged saddles that lead to the products, and those were at most 0.5 eV lower.", "As a test of the program alone, VASP made r²SCAN+rVV10 single points on the same structures for 1099 steps of smaller fragments without spin. Its barriers differed from our DFT code's by a mean 0.004 eV (0.6% of their mean size), and by at most 0.03."], "outcome": "The top is a saddle that was converged on DFT's forces, with a negative curvature along its mode. DFT relaxations from its two sides gave the structures before and after it. Those could stop at 0.05 eV/Å, so either may be a shelf and no true minimum.", "top_above_the_reactants_eV": {"rev-vdW-DF2": 0.43, "r²SCAN+rVV10": 0.43, "optB88-vdW": 0.5, "RPBE": 0.46, "range": "0.07 eV, 15% of their mean size (0.07 eV without RPBE)"}, "reaction_energy_eV": {"rev-vdW-DF2": -0.35, "r²SCAN+rVV10": -0.38, "optB88-vdW": -0.31, "RPBE": -0.34, "range": "0.07 eV, 20% of their mean size (0.07 eV without RPBE)", "signs": "agree"}, "rates": {"about": "By transition-state theory, at kT/h over the highest in free energy of the top and the two sides, with no tunnelling, diffusion or count of equivalent paths. Where two fragments meet, a constant is per site, and is to be multiplied by both coverages. The adsorbate's atoms vibrate harmonically on a rigid slab, with imaginary modes and those under 50 cm⁻¹ raised to that, which understates the entropy of what is loosely bound.", "°C": [200, 300, 400], "forward": {"rev-vdW-DF2_zero_point_change_to_the_top_eV": -0.13, "rev-vdW-DF2_prefactor_over_the_top_at_300_°C_per_s": "3.9e+12", "log10_rate_constant_per_s": {"rev-vdW-DF2": [9.3, 9.9, 10.3], "r²SCAN+rVV10": [9.3, 9.9, 10.4], "optB88-vdW": [8.5, 9.3, 9.8], "RPBE": [8.9, 9.6, 10.1], "range": [0.8, 0.6, 0.6], "range_without_RPBE": [0.8, 0.6, 0.6]}}, "backward": {"rev-vdW-DF2_zero_point_change_to_the_top_eV": 0.03, "rev-vdW-DF2_prefactor_over_the_top_at_300_°C_per_s": "3.7e+12", "log10_rate_constant_per_s": {"rev-vdW-DF2": [4.0, 5.5, 6.6], "r²SCAN+rVV10": [3.6, 5.2, 6.3], "optB88-vdW": [3.6, 5.2, 6.3], "RPBE": [3.6, 5.2, 6.3], "range": [0.4, 0.3, 0.3], "range_without_RPBE": [0.4, 0.3, 0.3]}}}, "in_rev-vdW-DF2": {"apart": {"CH3CH2CH2C*": "C to 4 Ru; H to 1 Ru", "CH3CH2CHC*": "C to 3 Ru; C to 2 Ru; H to 1 Ru", "H*": "H to 2 Ru"}, "along_the_path": {"before": {"eV_against_the_top_on_the_structures_mesh": -0.44, "parting_C2–H4_Å": 1.11, "bonded": "C to 4 Ru"}, "top": {"eV_against_the_top_on_the_structures_mesh": 0.0, "parting_C2–H4_Å": 1.59, "bonded": "C to 4 Ru; C to 1 Ru; H to 1 Ru"}, "after": {"eV_against_the_top_on_the_structures_mesh": -0.63, "parting_C2–H4_Å": 2.71, "bonded": "C to 4 Ru; C to 1 Ru; H to 2 Ru"}}, "at_the_top": {"bonds_to_the_slab_Å": {"C1–Ru(s)": [2.1, 2.13, 2.18, 2.19], "C2–Ru(s)": [2.31], "H4–Ru(s)": [1.71]}, "own_bonds_Å": {"C1–C2": 1.46, "C2–C5": 1.52, "C5–C8": 1.52}, "bader_charge_e": -0.57, "bader_charges_e": {"C1": -0.56, "C2": -0.05, "C5": 0.06, "C8": -0.03}, "work_function_eV": {"clean": 4.87, "with_it": 4.35}, "d_band_centre_of_the_bonded_atoms_when_clean_eV": -1.42, "largest_move_of_a_slab_atom_Å": 0.09, "wavenumbers_cm-1": "863i 65 98 138 176 267 311 371 407 443 520 635 747 845 968 1014 1025 1072 1153 1223 1258 1299 1327 1398 1416 1481 1749 2564 2918 2939 2967 2981 2997", "structure_Å": "C1 0.00 0.00 0.13; C2 -0.08 0.65 1.43; H3 -0.98 1.27 1.59; H4 0.82 1.96 1.45; C5 0.37 -0.08 2.69; H6 0.51 0.65 3.50; H7 -0.47 -0.73 2.99; C8 1.64 -0.91 2.52; H9 2.49 -0.30 2.18; H10 1.46 -1.78 1.82; H11 1.94 -1.41 3.45; Ru(s) -0.79 1.24 -1.50; Ru(s) -0.52 -1.43 -1.43; Ru(s) 1.44 1.52 -0.07; Ru(s) 1.73 -1.22 -0.14"}}, "run_times": ["a search for a fragment's poses with the learned potential PET-MAD (91 atoms): 454 s on 16 vCPUs (AMD EPYC).", "a search for a step's saddles with the learned potential PET-MAD (91 atoms): 1,356 s on 16 vCPUs (Intel Xeon).", "rev-vdW-DF2 search for a saddle and its ends in our DFT code, with the learned potential PET-MAD choosing the steps, 2 runs (91 atoms): 882 to 1,529 s each on 16 vCPUs (AMD EPYC, Intel Xeon).", "rev-vdW-DF2 relaxation of a slab in our DFT code (80 atoms): 45 s on 16 vCPUs (AMD EPYC).", "rev-vdW-DF2 single point on a slab in our DFT code, with a search for lower electronic states, 3 runs (80 to 91 atoms): 31 to 413 s each on 16 vCPUs (AMD EPYC).", "r²SCAN+rVV10 single point on a slab in our DFT code, with a search for lower electronic states, 2 runs (80 to 91 atoms): 170 to 355 s each on 16 vCPUs (AMD EPYC, Intel Xeon).", "optB88-vdW single point on a slab in our DFT code, with a search for lower electronic states, 2 runs (80 to 91 atoms): 45 to 73 s each on 16 vCPUs (AMD EPYC).", "RPBE single point on a slab in our DFT code, with a search for lower electronic states, 2 runs (80 to 91 atoms): 39 to 70 s each on 16 vCPUs (AMD EPYC).", "searches for saddles and their ends with a learned potential, and not DFT (91 atoms): 19 s on one shared H100.", "rev-vdW-DF2 force constants of an adsorbate by finite differences in our DFT code, 2 runs (91 atoms): 1,149 to 1,692 s each on 16 vCPUs (AMD EPYC, Intel Xeon)."]}